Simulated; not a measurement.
{"material": "BaNi12B6", "space_group": "R-3m (166)", "method": "Plane-wave PAW DFT in our DFT code, on a perfect, fully ordered crystal, which may really be disordered, or stable only at another pressure or temperature. The main method, r²SCAN, relaxed it at 0 K within its space group, and searched its primitive cell for a lower electronic or magnetic state. Its Fermi surface is in r²SCAN, PBEsol, LAK (the meta-GGA of Lebeda, Aschebrock and Kümmel), HSE06 and r²SCAN with spin–orbit coupling, all from that structure and any moments, with no further search. Spin–orbit coupling is left out unless it's named. The interpolated bands were cut into sheets at a row of energies, for a thermal mean at 295 K, and Chambers's formula was summed over the electrons' semiclassical orbits on them, without magnetic breakdown. Except in any section on phonons, the scattering isn't calculated. Every state is assumed to have either the same mean free path λ or the same relaxation time, whose size then cancels from the weak-field Hall coefficient. In r²SCAN, PBEsol, LAK, HSE06 and r²SCAN with spin–orbit coupling the sheets are the program's coarser ones, since the run with the usual ones failed. The Hall tensors for assumed scattering in r²SCAN, PBEsol, LAK, HSE06 and r²SCAN with spin–orbit coupling, at 295 K, and any bands' parts of them, come instead from further runs, in which our own code summed the weak-field limit of Chambers's formula over the sheets' triangles, with no orbits. Those sheets were cut at the usual accuracy, though in PBEsol, LAK and HSE06 without the program's optional refinement.", "definitions": "The Hall tensor R is that of E = (R B) × J, and is negative for electrons. Its mean is a third of its trace. The Hall density is 1/|eR|, from that mean, and counts the carriers only for a single round pocket. ρλ is the resistivity times an equal path, and its mean is that of the mean conductivity. The Hall mobility is the size of the mean R over the mean resistivity, so in an anisotropic metal it mixes directions. It's left out where the anisotropy is extreme, or puts it above the mobility for every choice of axes. The ballistic conductance is per area of the named plane. x lies along a, y in the plane of a and b, and z at right angles to both.", "tests": "Our tests, as shares of a Hall tensor's largest component (or of 0.5e-10 m³/C, if that is more), for assumed scattering: in the main method, finer meshes and sheets moved about 4,000 metals' tensors at 0 K by a median 0.3%, about one in 100 by over 10%, and the worst by 56%. Our own sum over the triangles stands in for the orbits where the usual sheets failed, where ρλ differs over tenfold between directions, or where the tensors at 0 and 295 K lie very far apart. In PBEsol, VASP with BoltzTraP2 repeated 131 cells of up to 8 atoms within a median 2.5% for equal paths and 5% for equal times, though a tenth were over about 20% off, and the worst 73%. The finer settings moved the mean transverse magnetoresistance at 100 T nm by a median 0.3% of itself and up to 20%, where it's over 0.001%. HSE06's k-mesh is twice as coarse as the others', and neither it nor the phonons' meshes were tested.", "lab_check": "Our Hall coefficients missed their lab check, which was fixed beforehand for equal paths. In 15 nonmagnetic compounds at room temperature, two of them silicides and none an aluminide, the main method's differed from the measured ones by a median 59%, with one sign wrong, and 5 of 14 elements' signs were wrong too. For equal times the compounds' differed by 57%, with no sign wrong. With the phonons' own scattering they differed by 39%, with no sign wrong, in the 14 that gave a value. Most of the measurements are of films or were read off figures, and three doubtful ones were left out. Other studies of three of our worst misses, which we looked for only afterwards, differ from those used by up to tenfold and lie nearer to ours, so these figures may overstate our errors up to twofold.", "series": ["Crystals in R-3m with 6 B, 6+6 Ni and 1 X in the primitive cell: Hall coefficients"], "doubts": ["Some of these results are doubtful; see the notes after them."], "with_the_phonons'_scattering": "Its phonons weren't calculated, so its stability is unchecked too.", "Hall_coefficient_at_295_K_for_assumed_scattering_1e-10_m3_C": {"r²SCAN": {"equal_mean_free_paths": {"field along a": -1.68, "field along c": 0.619, "mean": -0.911}, "equal_relaxation_times": {"field along a": -1.54, "field along c": -0.244, "mean": -1.11}}, "PBEsol": {"equal_mean_free_paths": {"field along a": -1.75, "field along c": 0.668, "mean": -0.941}, "equal_relaxation_times": {"field along a": -1.48, "field along c": 0.149, "mean": -0.939}}, "LAK": {"equal_mean_free_paths": {"field along a": -1.6, "field along c": 0.637, "mean": -0.856}, "equal_relaxation_times": {"field along a": -1.84, "field along c": -0.605, "mean": -1.43}}, "HSE06": {"equal_mean_free_paths": {"field along a": -1.64, "field along c": 0.718, "mean": -0.853}, "equal_relaxation_times": {"field along a": -2.02, "field along c": 0.048, "mean": -1.33}}, "r²SCAN with spin–orbit coupling": {"equal_mean_free_paths": {"field along a": -1.58, "field along c": 0.658, "mean": -0.833}, "equal_relaxation_times": {"field along a": -1.38, "field along c": 0.031, "mean": -0.907}}}, "its_mean_for_equal_paths": {"sign": "All 5 methods with a value have it negative, though they share that assumption.", "range_across_methods_1e-10_m3_C": 0.108, "as_percent_of_their_mean_size": 12.0}, "from_that_mean": {"r²SCAN": {"sign": "as of electrons", "Hall_density_1e22_per_cm3": 6.85, "Hall_density_per_atom": 0.712, "Hall_mobility_for_each_nm_of_path_cm2_V_s": 0.577}, "PBEsol": {"sign": "as of electrons", "Hall_density_1e22_per_cm3": 6.63, "Hall_density_per_atom": 0.689, "Hall_mobility_for_each_nm_of_path_cm2_V_s": 0.6}, "LAK": {"sign": "as of electrons", "Hall_density_1e22_per_cm3": 7.29, "Hall_density_per_atom": 0.758, "Hall_mobility_for_each_nm_of_path_cm2_V_s": 0.542}, "HSE06": {"sign": "as of electrons", "Hall_density_1e22_per_cm3": 7.32, "Hall_density_per_atom": 0.761, "Hall_mobility_for_each_nm_of_path_cm2_V_s": 0.489}, "r²SCAN with spin–orbit coupling": {"sign": "as of electrons", "Hall_density_1e22_per_cm3": 7.49, "Hall_density_per_atom": 0.779, "Hall_mobility_for_each_nm_of_path_cm2_V_s": 0.515}}, "by_band_in_r²SCAN_for_equal_paths": {"about": "The bands near the Fermi level, upwards in energy, but for those with next to no part. Two that a screw axis sticks together on a face of the zone count as one.", "bands": [{"percent_of_the_conductivity": 1.2, "part_of_the_mean_Hall_coefficient_1e-10_m3_C": 0.419}, {"percent_of_the_conductivity": 15.3, "part_of_the_mean_Hall_coefficient_1e-10_m3_C": 1.21}, {"percent_of_the_conductivity": 31.0, "part_of_the_mean_Hall_coefficient_1e-10_m3_C": 0.677}, {"percent_of_the_conductivity": 38.0, "part_of_the_mean_Hall_coefficient_1e-10_m3_C": -1.41}, {"percent_of_the_conductivity": 14.4, "part_of_the_mean_Hall_coefficient_1e-10_m3_C": -1.68}, {"percent_of_the_conductivity": 0.2, "part_of_the_mean_Hall_coefficient_1e-10_m3_C": -0.124}]}, "magnetoresistance": {"about": "The rise of the resistivity in a field, in % and to no finer than 0.001, for equal paths. It depends only on the field times the path. A mean is over fields and currents along x, y and z. These values have no lab check.", "transverse_mean": {"r²SCAN": {"100 T nm": 2.5, "1000 T nm": 49.0}, "PBEsol": {"100 T nm": 2.4, "1000 T nm": 49.0}, "LAK": {"100 T nm": 2.5, "1000 T nm": 49.0}, "HSE06": {"100 T nm": 2.2, "1000 T nm": 47.0}, "r²SCAN with spin–orbit coupling": {"100 T nm": 2.1, "1000 T nm": 47.0}}, "longitudinal_mean": {"r²SCAN": {"100 T nm": 1.1, "1000 T nm": 20.0}, "PBEsol": {"100 T nm": 1.1, "1000 T nm": 19.0}, "LAK": {"100 T nm": 1.2, "1000 T nm": 20.0}, "HSE06": {"100 T nm": 1.1, "1000 T nm": 20.0}, "r²SCAN with spin–orbit coupling": {"100 T nm": 0.94, "1000 T nm": 19.0}}, "in_r²SCAN_at_100_T_nm": {"field along x": {"current along x": 1.3, "current along y": 2.6, "current along z": 2.6}, "field along y": {"current along x": 2.6, "current along y": 1.2, "current along z": 2.6}, "field along z": {"current along x": 2.1, "current along y": 2.1, "current along z": 0.89}}}, "Fermi_surface": {"r²SCAN": {"rho_lambda_1e-16_ohm_m2": {"along a": 14.9, "along c": 18.0, "mean": 15.8}, "mean_speed_1e5_m_s": 2.85, "ballistic_conductance_1e15_S_m2": {"(0001)": 0.439, "(10-10)": 0.495, "(11-20)": 0.486, "(10-11)": 0.459}}, "PBEsol": {"rho_lambda_1e-16_ohm_m2": {"along a": 14.9, "along c": 17.5, "mean": 15.7}, "mean_speed_1e5_m_s": 2.74, "ballistic_conductance_1e15_S_m2": {"(0001)": 0.447, "(10-10)": 0.496, "(11-20)": 0.486, "(10-11)": 0.464}}, "LAK": {"rho_lambda_1e-16_ohm_m2": {"along a": 14.6, "along c": 18.8, "mean": 15.8}, "mean_speed_1e5_m_s": 2.82, "ballistic_conductance_1e15_S_m2": {"(0001)": 0.428, "(10-10)": 0.502, "(11-20)": 0.492, "(10-11)": 0.456}}, "HSE06": {"rho_lambda_1e-16_ohm_m2": {"along a": 15.9, "along c": 21.7, "mean": 17.4}, "mean_speed_1e5_m_s": 3.79, "ballistic_conductance_1e15_S_m2": {"(0001)": 0.373, "(10-10)": 0.458, "(11-20)": 0.452, "(10-11)": 0.411}}, "r²SCAN with spin–orbit coupling": {"rho_lambda_1e-16_ohm_m2": {"along a": 15.1, "along c": 18.9, "mean": 16.2}, "mean_speed_1e5_m_s": 2.76, "ballistic_conductance_1e15_S_m2": {"(0001)": 0.418, "(10-10)": 0.486, "(11-20)": 0.477, "(10-11)": 0.446}}}, "at_0_K": {"Hall_coefficient_1e-10_m3_C": {"r²SCAN": {"equal_mean_free_paths": {"field along a": -1.19, "field along c": 0.514, "mean": -0.622}, "equal_relaxation_times": {"field along a": -1.13, "field along c": -0.253, "mean": -0.836}}}, "largest_change_of_a_component_with_finer_meshes_and_sheets_in_r²SCAN": {"equal_mean_free_paths": {"1e-10_m3_C": 0.007, "percent_of_the_largest_component": 0.6}, "equal_relaxation_times": {"1e-10_m3_C": 0.003, "percent_of_the_largest_component": 0.3}}}, "copper_calculated_likewise": {"Hall_coefficient_at_295_K_1e-10_m3_C": {"with_the_phonons'_scattering": {"r²SCAN": -0.399, "PBEsol": -0.389, "RPBE": -0.477}, "equal_mean_free_paths": {"r²SCAN": -0.357, "PBEsol": -0.358, "LAK": -0.35, "HSE06": -0.375}, "equal_relaxation_times": {"r²SCAN": -0.452, "PBEsol": -0.453, "LAK": -0.444, "HSE06": -0.472}}, "transverse_magnetoresistance_at_100_T_nm_percent": {"r²SCAN": 0.027, "PBEsol": 0.027, "LAK": 0.027, "HSE06": 0.028}}, "structure_in_r²SCAN": {"conventional_cell": {"lengths_A": [9.625, 9.625, 7.3873], "angles_deg": [90.0, 90.0, 120.0]}, "primitive_vectors_A": [[4.8125, 2.7785, 2.4624], [-4.8125, 2.7785, 2.4624], [0.0, -5.557, 2.4624]], "fractional_sites": [["Ba", 0.0, 0.0, 0.0], ["Ni", 0.867, 0.133, 0.5], ["Ni", 0.5, 0.867, 0.133], ["Ni", 0.133, 0.5, 0.867], ["Ni", 0.133, 0.867, 0.5], ["Ni", 0.5, 0.133, 0.867], ["Ni", 0.867, 0.5, 0.133], ["Ni", 0.4669, 0.1879, 0.4669], ["Ni", 0.4669, 0.4669, 0.1879], ["Ni", 0.1879, 0.4669, 0.4669], ["Ni", 0.5331, 0.8121, 0.5331], ["Ni", 0.8121, 0.5331, 0.5331], ["Ni", 0.5331, 0.5331, 0.8121], ["B", 0.7697, 0.3542, 0.7697], ["B", 0.7697, 0.7697, 0.3542], ["B", 0.3542, 0.7697, 0.7697], ["B", 0.2303, 0.6458, 0.2303], ["B", 0.6458, 0.2303, 0.2303], ["B", 0.2303, 0.2303, 0.6458]]}, "notes_on_the_results": {"doubts": ["In HSE06 the program warned of a possible lower state, with a gap or unpaired spins, though true metals can get that warning too. None was searched for.", "For a field along at least one axis, the Hall coefficient's sign depends on the scattering.", "In r²SCAN its bands' parts of the mean Hall coefficient for equal paths nearly cancel, so unequal scattering could change even its sign."]}, "run_times": ["r²SCAN relaxation of the crystal, with a search for lower electronic states, in our DFT code (19 atoms): 176 s on 32 vCPUs (AMD EPYC).", "r²SCAN Fermi sheets at 295 K, with their orbits in a magnetic field, in our DFT code, in which at least one calculation stopped for want of memory: 161 s on 16 vCPUs (AMD EPYC).", "r²SCAN Fermi sheets at 295 K, with their orbits in a magnetic field, in our DFT code (19 atoms): 123 s on 16 vCPUs (AMD EPYC 9755).", "r²SCAN Fermi sheets at 0 K, with their orbits in a magnetic field, in our DFT code, 2 runs (19 atoms): 43 to 87 s each on 16 vCPUs (AMD EPYC).", "PBEsol Fermi sheets at 295 K, with their orbits in a magnetic field, in our DFT code, in which at least one calculation stopped for want of memory: 315 s on 16 vCPUs (AMD EPYC 9755).", "PBEsol Fermi sheets at 295 K, with their orbits in a magnetic field, in our DFT code (19 atoms): 34 s on 16 vCPUs (AMD EPYC).", "LAK Fermi sheets at 295 K, with their orbits in a magnetic field, in our DFT code, in which at least one calculation stopped for want of memory: 162 s on 16 vCPUs (AMD EPYC).", "LAK Fermi sheets at 295 K, with their orbits in a magnetic field, in our DFT code (19 atoms): 85 s on 16 vCPUs (Intel Xeon).", "HSE06 Fermi sheets at 295 K, with their orbits in a magnetic field, in our DFT code, in which at least one calculation stopped for want of memory: 415 s on 16 vCPUs (Intel Xeon).", "HSE06 Fermi sheets at 295 K, with their orbits in a magnetic field, in our DFT code (19 atoms): 110 s on 16 vCPUs (Intel Xeon).", "r²SCAN with spin–orbit coupling Fermi sheets at 295 K, with their orbits in a magnetic field, in our DFT code, in which at least one calculation stopped for want of memory: 779 s on 16 vCPUs (Intel Xeon).", "r²SCAN with spin–orbit coupling Fermi sheets at 295 K, with their orbits in a magnetic field, in our DFT code (19 atoms): 151 s on 16 vCPUs (Intel Xeon).", "r²SCAN Fermi sheets at 295 K, for the sum over their triangles, in our DFT code (19 atoms): 378 s on 16 vCPUs (Intel Xeon 6975P-C).", "PBEsol Fermi sheets at 295 K, for the sum over their triangles, in our DFT code (19 atoms): 60 s on 16 vCPUs (AMD EPYC).", "LAK Fermi sheets at 295 K, for the sum over their triangles, in our DFT code (19 atoms): 54 s on 16 vCPUs (AMD EPYC).", "HSE06 Fermi sheets at 295 K, for the sum over their triangles, in our DFT code (19 atoms): 119 s on 16 vCPUs (AMD EPYC).", "r²SCAN with spin–orbit coupling Fermi sheets at 295 K, for the sum over their triangles, in our DFT code, 2 runs (19 atoms): 212 to 1,402 s each on 16 vCPUs (AMD EPYC, Intel Xeon)."]}